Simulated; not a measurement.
{"formula": "MnCo3C", "space_group": "Pm-3m", "property": "magnetocrystalline anisotropy and orbital moments", "method": {"name": "r²SCAN with spin–orbit coupling, by second variation with a local stand-in for r²SCAN's exchange–correlation kernel in the spins' response", "program": "dft", "known_error": "We haven't tested its orbital moments against measurements."}, "notes": ["Orbital moments are means over a site's atoms, within atomic spheres, in second variation, and positive where parallel to the atom's spin.", "The finest k-mesh has 686 points, with 42 empty bands and a smearing of 0.1 eV.", "The remaining notes are on the crystal's structure and ground state.", "r²SCAN puts the magnetic metals Cr, Fe and Co too low in energy beside many of their compounds, so one that has been made can seem unstable, most of all where that element is among its competing phases.", "A non-collinear magnetic order, of which none was calculated, may be lower.", "r²SCAN can give a metal moments that are too large, or that the real one lacks, and can choose the wrong order."], "structure": {"cell": {"a": 3.749}, "sites": [["Mn", "1a", 0, 0, 0], ["Co", "3c", 0, 0.5, 0.5], ["C", "1b", 0.5, 0.5, 0.5]], "relaxed_in": "r²SCAN", "starting_structure": "a calculated one from the Alexandria database"}, "values": {"anisotropy_constant_MJ_per_m3": null, "spin_magnetisation_T": 1.7, "orbital_moments_μB": {"spins along a": {"Mn": 0.007, "Co": 0.028}}}, "ground_state": {"method": "r²SCAN", "program": "dft", "energy_above_hull_meV_per_atom": 116, "magnetic_order": "ferromagnetic"}, "notes_on_the_results": {"notes": ["Spin–orbit coupling is added to the collinear state by second variation. In r²SCAN the spin moments within atomic spheres are Mn 3.89, Co 1.28 μB.", "The crystal and its order are cubic, so to second order in the coupling no direction is favoured. The fourth-order constant that is left isn't calculated. In a metal it is usually some hundredths of a MJ/m³, but can be much more where an atom has a large orbital moment."]}, "run_times": {"this_property": ["r²SCAN single point with force-theorem magnetic anisotropy (5 atoms, 686 k-points, spin-polarised): 22 s on 4 vCPUs (Intel Xeon)."]}}